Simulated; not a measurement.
{"formula": "C12H8CdN2O4S", "space_group": "P-42_1m", "property": "second-order optical susceptibility", "method": {"name": "r²SCAN perturbation theory to third order, for the electrons at low frequency with the ions held, on the structure from r²SCAN+rVV10", "program": "The DFT code, with our own scripts for the figures over directions", "known_error": "In our tests on 17 crystals with gaps over 1.5 eV in r²SCAN, a main entry was typically 15% from the one measured with infrared light and at worst 3 times it, in NaNO₂, and small entries were far rougher."}, "notes": ["The response has local fields but no excitons, and keeps r²SCAN's own gap, which is about 2.1 eV on its k-mesh, though a mesh can miss the band edges.", "d is half of χ⁽²⁾, in Voigt's notation with x, y and z along a, b and c. Symmetry, and Kleinman's at low frequency, gives the entries that aren't listed, and all change sign in the inverted crystal.", "A powder's d is Kurtz and Perry's root mean square over orientations, which ignores phase matching. The largest d is a size, without its sign.", "Miller's ratio is the powder's d over the cube of the mean linear susceptibility.", "The groups that contain hydrogen are held in one orientation here. In a real crystal such groups often turn or are disordered, which can average their share of the effect away.", "A direction in square brackets is a lattice vector's.", "The remaining notes are on the crystal's structure and ground state.", "The gap in r²SCAN+rVV10 is typically 20 to 30% too narrow, by our tests."], "caution": "Some of these results are doubtful; see the notes after them.", "values": {"powder_d_pm_per_V": 0.03, "largest_d_with_pump_and_harmonic_polarised_alike_pm_per_V": 0.04, "light_polarised_for_that_d": "along [221]", "d_pm_per_V": {"d14": -0.04}, "refractive_indices_for_light_polarised": {"across c": 1.546, "along c": 1.968}, "miller_ratio_pm_per_V": 0.005}, "structure": {"cell": {"a": 6.857, "c": 14.312}, "sites": [["N", "2c", 0, 0.5, 0.1275], ["N", "2c", 0, 0.5, 0.7987], ["H", "4e", 0.2128, 0.7128, 0.1341], ["H", "4e", 0.2116, 0.7116, 0.7937], ["H", "4e", 0.2222, 0.7222, 0.3075], ["H", "4e", 0.222, 0.722, 0.6183], ["Cd", "2c", 0, 0.5, 0.966], ["C", "2c", 0, 0.5, 0.322], ["C", "2c", 0, 0.5, 0.4208], ["C", "2c", 0, 0.5, 0.5055], ["C", "2c", 0, 0.5, 0.6042], ["C", "4e", 0.1191, 0.6191, 0.175], ["C", "4e", 0.1189, 0.6189, 0.7514], ["C", "4e", 0.124, 0.624, 0.2716], ["C", "4e", 0.1241, 0.6241, 0.6546], ["O", "8f", 0.0168, 0.8268, 0.9387], ["S", "2a", 0, 0, 0]], "relaxed_in": "r²SCAN+rVV10", "starting_structure": "a measured one from the Crystallography Open Database"}, "ground_state": {"method": "r²SCAN+rVV10", "program": "dft", "energy_above_hull_meV_per_atom": 310, "magnetic_order": "none"}, "notes_on_the_results": {"notes": ["A vibration at Γ is imaginary, at 65i cm⁻¹, so in r²SCAN+rVV10 the crystal would distort, unless zero-point motion or heat holds it. The values are for the structure as it stands."]}, "run_times": {"this_property": ["r²SCAN DFPT Raman tensors and χ⁽²⁾ with their ground state (56 atoms, 32 k-points, further k-points of its own for the field's response): 3.6 min on 16 vCPUs (Intel Xeon)."]}}